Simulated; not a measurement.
{"material": "amorphous SiO₂/largely crystalline HfO₂ with an oxide layer of 50% Al and 50% Sc", "family": "dipole layers between amorphous silica and largely crystalline hafnia", "design": {"dopant": "Sc", "codopant": "Al", "share": 50}, "added_cations_1e14_per_cm2": {"Al": 3.63, "Sc": 3.63}, "method": "Learned potentials made this structure. NEP89 quenched the two films, and PET-MAD relaxed them, and then, with every mass set to 25 u, melted the middle of the stack at 5000 K, held it at 3200 K for 4.5 ps, cooled it to 1400 K in 9 ps and then to 100 K, and relaxed it. r²SCAN at 500 eV (PAW, Γ point, dipole correction) then relaxed it for up to 12 steps, towards 0.12 eV/Å. Atoms tagged 0 stayed where the potentials put them, and those tagged 2 moved as one body. The undoped stacks' and crystalline oxides' values were calculated beforehand in the DFT code, with the same PAW files. A threshold shift is the vacuum step of a blank, which is the same stack with a layer of HfO₂, less this stack's.", "check_against_measurements": "This method missed its check: for six elements, differences between mean shifts were 0.32 V off, where 0.25 was allowed and predicting no change gives 0.44. That supports a large change's direction, and not its size. The other quantities are unchecked. Measured with Al alone, in other stacks: +40 mV for each 10¹⁴/cm² (Suarez-Segovia et al., IEEE Electron Device Letters), and +0.12 V for 0.56 nm of its oxide (Zheng et al., IEEE Transactions on Electron Devices, 2022). Measured with Sc alone, in other stacks: −0.05 V for a whole film of its oxide, with fixed charge taken out (Adachi et al., ECS Transactions 11(4), 157, 2007).", "limits": "There is no silicon channel, gate metal or fixed charge, and the layer was put at the interface by hand. The potentials have no explicit long-range electrostatics. PET-MAD's energies favour large dipoles more than r²SCAN's do, so it probably exaggerates differences between layers. The slab's free faces can set its gap. The melt's height is fixed by an assumed volume for each oxide, which the added thickness mostly repeats.", "note": "This is one small glass. Its step scatters from glass to glass by 0.6 to 1.2 V, depending on the layer, so only the mean of many is a prediction. A state's shares are as the DFT code divides it among the atoms, and another division would give other shares.", "zero_of_the_shifts": "The blank only adds HfO₂ to HfO₂, which should shift nothing, yet its vacuum step lies 0.26 ± 0.05 V from that of the stack with no layer, for an unknown cause. So the zero of these shifts is unsure by about that much, and those from the blank were mostly more negative than the measured ones. This layer's mean shift is negative from the blank and positive from the stack with no layer, so the calculation doesn't show which way it moves a threshold.", "threshold_shift_of_all_cells_V": {"mean": -0.108, "standard_error": 0.071, "cells": 127, "mean_from_the_stack_with_no_layer": 0.156}, "r2SCAN": {"vacuum_step_hafnia_less_silica_eV": -3.034, "slab_gap_eV": 2.956, "highest_filled_state_shares": {"Si": 0.03, "O": 0.94, "Hf": 0.0, "Al": 0.0, "Sc": 0.03}, "lowest_empty_state_shares": {"Si": 0.01, "O": 0.32, "Hf": 0.16, "Al": 0.01, "Sc": 0.51}, "threshold_shift_V": 1.012, "largest_force_left_eV_per_angstrom": 0.103, "dopants": {"Al": {"effective_coordination_number": 4.04, "oxygen_bond_angstrom": 1.785, "share_of_its_oxygens_on_Si": 0.53, "share_of_its_oxygens_on_Hf": 0.53}, "Sc": {"effective_coordination_number": 4.45, "oxygen_bond_angstrom": 2.059, "share_of_its_oxygens_on_Si": 0.63, "share_of_its_oxygens_on_Hf": 0.58}}, "Si_O_Si_bridges": 39, "oxygens_on_one_Si": 18, "O_O_bonds": 0}, "structure_from_the_learned_potentials": {"cell_angstrom": [10.5, 10.5, 29.0], "elements": "Si O Si O Si O Si Si O O O Si O Si O O O Si O O O O Si O Si O O O O Si O O O O O O Si Si Si Si Si O O O O O Si O O O O O O O O O Si O O O Si Si O O O Si O Si O O Si Si O O Hf Hf O O Hf O Hf O O O O Hf Hf O Hf O Hf O O Hf O O O O O Hf O Hf O O O O Hf O O O O Hf O O Hf O O Hf Hf O O Hf O Hf Hf O Hf O O O Hf O O O Hf O O O O O O Hf Hf O Al O O O O Sc Al Sc O O O Al Sc O O Sc O O Al O", "tags": "01010000111111011111110110011001001011101000011110000010000101001101001012122112212112211222111221112121111122121111221112221212122122122212122211111111111111111111", "positions_angstrom": [[3.743, 9.258, 7.513], [6.341, 4.047, 12.914], [0.996, 9.025, 6.671], [4.006, 1.706, 11.31], [5.669, 6.847, 7.679], [3.729, 0.395, 7.726], [1.188, 6.043, 6.352], [9.689, 3.949, 6.12], [10.224, 9.192, 12.306], [4.914, 5.243, 15.362], [5.101, 6.255, 12.535], [7.361, 1.048, 10.376], [1.238, 7.721, 10.606], [1.039, 3.624, 11.114], [6.398, 7.084, 9.104], [7.107, 6.973, 14.593], [2.45, 3.454, 10.294], [5.793, 5.092, 11.706], [0.194, 4.645, 10.188], [8.615, 0.11, 10.766], [0.479, 2.624, 15.707], [8.984, 4.418, 12.449], [3.985, 4.706, 6.473], [8.063, 2.506, 13.921], [4.94, 0.596, 12.039], [5.349, 4.508, 5.548], [6.988, 3.467, 7.381], [7.56, 2.452, 11.216], [6.063, 0.24, 10.933], [10.188, 5.199, 8.786], [9.614, 4.097, 7.748], [2.082, 8.139, 13.049], [8.946, 6.193, 9.071], [3.477, 3.138, 6.712], [10.44, 6.668, 12.77], [4.702, 2.614, 8.793], [1.906, 3.142, 16.28], [0.727, 7.96, 12.146], [3.986, 2.956, 10.255], [4.295, 1.884, 7.409], [7.807, 3.343, 12.54], [2.595, 9.152, 6.364], [4.532, 5.652, 7.724], [8.241, 4.316, 5.415], [0.747, 9.041, 8.282], [0.302, 2.234, 11.271], [10.246, 5.126, 13.192], [8.051, 7.907, 11.034], [3.176, 2.856, 15.342], [8.18, 1.117, 6.377], [0.695, 7.567, 6.005], [9.844, 1.242, 8.386], [0.072, 10.287, 6.183], [0.232, 5.026, 5.534], [1.715, 10.282, 10.331], [2.716, 5.594, 5.948], [6.854, 4.629, 6.23], [5.634, 1.477, 6.596], [7.288, 1.22, 8.788], [7.629, 9.986, 13.376], [9.772, 1.103, 6.735], [2.326, 9.7, 16.269], [5.046, 8.304, 7.176], [3.22, 8.6, 8.906], [7.118, 5.453, 10.884], [7.706, 6.724, 10.022], [6.85, 6.189, 6.74], [1.761, 8.887, 9.573], [0.929, 5.877, 7.963], [10.278, 2.436, 5.936], [3.349, 8.898, 13.668], [7.044, 1.832, 7.292], [6.048, 1.624, 15.678], [3.142, 3.048, 21.572], [6.028, 1.422, 17.72], [1.893, 6.54, 23.158], [5.996, 4.795, 23.582], [9.927, 3.284, 17.902], [3.275, 9.986, 19.35], [0.746, 4.791, 23.585], [1.894, 3.043, 23.158], [4.912, 3.246, 17.869], [8.391, 3.042, 21.573], [7.004, 8.172, 19.826], [7.128, 6.734, 17.459], [9.805, 8.29, 22.054], [7.143, 3.043, 23.159], [9.646, 6.415, 17.8], [3.478, 3.167, 19.338], [0.749, 8.291, 23.579], [4.556, 8.295, 22.054], [5.67, 10.044, 21.769], [4.488, 4.817, 19.969], [6.008, 5.059, 17.37], [2.847, 9.983, 14.78], [0.748, 1.293, 23.581], [8.39, 6.546, 21.572], [7.761, 2.377, 17.494], [9.6, 4.842, 19.95], [8.469, 6.491, 15.831], [3.189, 4.796, 23.531], [8.093, 6.613, 19.393], [0.419, 6.539, 21.769], [1.328, 9.915, 19.057], [6.43, 10.056, 17.996], [4.053, 8.251, 19.86], [7.813, 9.938, 19.444], [1.448, 6.908, 18.81], [0.421, 3.043, 21.768], [3.14, 10.042, 21.571], [4.215, 6.214, 17.701], [9.806, 4.791, 22.055], [0.802, 10.345, 16.486], [2.074, 2.449, 17.845], [0.183, 8.326, 18.044], [8.648, 0.862, 15.531], [8.44, 1.296, 23.53], [1.892, 10.041, 23.156], [8.965, 2.952, 15.861], [4.157, 1.267, 19.77], [3.4, 10.272, 17.353], [9.806, 1.293, 22.055], [5.998, 1.293, 23.584], [7.142, 6.544, 23.157], [8.36, 3.017, 19.402], [3.19, 8.293, 23.529], [3.256, 6.403, 19.503], [3.19, 1.295, 23.524], [9.565, 8.218, 19.752], [8.437, 4.794, 23.527], [4.556, 4.794, 22.055], [7.14, 4.719, 19.091], [8.441, 8.294, 23.531], [8.39, 10.044, 21.573], [0.458, 4.974, 18.426], [5.67, 3.043, 21.77], [3.141, 6.543, 21.572], [5.999, 8.296, 23.581], [9.749, 1.463, 19.902], [0.417, 10.042, 21.769], [7.039, 1.427, 19.649], [4.558, 1.293, 22.053], [7.144, 10.043, 23.16], [5.669, 6.545, 21.767], [7.196, 0.883, 14.293], [9.536, 8.294, 16.144], [2.03, 8.104, 16.57], [9.797, 5.101, 14.801], [4.123, 7.718, 14.578], [3.156, 6.365, 16.064], [5.473, 6.575, 14.192], [0.354, 1.132, 18.316], [7.606, 4.545, 16.137], [4.81, 4.218, 10.81], [1.804, 4.789, 16.639], [9.516, 10.034, 16.137], [4.982, 2.939, 14.603], [1.076, 4.338, 12.633], [4.211, 9.736, 12.583], [0.004, 0.712, 10.132], [9.328, 10.146, 17.959], [5.586, 1.377, 13.326], [8.482, 9.3, 12.016], [2.036, 4.583, 19.558]]}, "structure_after_r2SCAN": {"cell_angstrom": [10.5, 10.5, 29.0], "elements": "Si O Si O Si O Si Si O O O Si O Si O O O Si O O O O Si O Si O O O O Si O O O O O O Si Si Si Si Si O O O O O Si O O O O O O O O O Si O O O Si Si O O O Si O Si O O Si Si O O Hf Hf O O Hf O Hf O O O O Hf Hf O Hf O Hf O O Hf O O O O O Hf O Hf O O O O Hf O O O O Hf O O Hf O O Hf Hf O O Hf O Hf Hf O Hf O O O Hf O O O Hf O O O O O O Hf Hf O Al O O O O Sc Al Sc O O O Al Sc O O Sc O O Al O", "tags": "01010000111111011111110110011001001011101000011110000010000101001101001012122112212112211222111221112121111122121111221112221212122122122212122211111111111111111111", "positions_angstrom": [[3.743, 9.258, 7.513], [6.453, 3.919, 12.758], [0.996, 9.025, 6.671], [4.074, 1.526, 11.241], [5.669, 6.847, 7.679], [3.729, 0.395, 7.726], [1.188, 6.043, 6.352], [9.689, 3.949, 6.12], [10.296, 8.986, 12.35], [5.242, 5.152, 15.116], [5.296, 6.197, 12.34], [7.48, 0.898, 10.315], [1.246, 7.584, 10.535], [1.022, 3.449, 10.99], [6.398, 7.084, 9.104], [7.434, 6.838, 14.334], [2.39, 3.147, 10.168], [5.822, 4.932, 11.556], [0.248, 4.592, 10.149], [8.703, -0.106, 10.675], [0.825, 2.373, 15.484], [9.062, 4.385, 12.326], [3.985, 4.706, 6.473], [8.196, 2.413, 13.767], [5.07, 0.441, 11.914], [5.349, 4.508, 5.548], [6.988, 3.467, 7.381], [7.704, 2.296, 11.133], [6.181, 0.09, 10.817], [10.188, 5.199, 8.786], [9.614, 4.097, 7.748], [2.262, 7.953, 12.918], [8.946, 6.193, 9.071], [3.477, 3.138, 6.712], [10.632, 6.499, 12.779], [4.702, 2.614, 8.793], [2.245, 2.981, 15.969], [0.845, 7.809, 12.105], [3.959, 2.8, 10.237], [4.295, 1.884, 7.409], [7.939, 3.248, 12.393], [2.595, 9.152, 6.364], [4.532, 5.652, 7.724], [8.241, 4.316, 5.415], [0.747, 9.041, 8.282], [0.161, 2.142, 11.208], [10.407, 4.941, 13.054], [8.038, 7.673, 11.123], [3.501, 2.723, 15.02], [8.18, 1.117, 6.377], [0.695, 7.567, 6.005], [9.844, 1.242, 8.386], [0.072, 10.287, 6.183], [0.232, 5.026, 5.534], [1.714, 10.144, 10.419], [2.716, 5.594, 5.948], [6.854, 4.629, 6.23], [5.634, 1.477, 6.596], [7.288, 1.22, 8.788], [7.74, 9.792, 13.313], [9.772, 1.103, 6.735], [2.702, 9.558, 15.968], [5.046, 8.304, 7.176], [3.22, 8.6, 8.906], [7.095, 5.198, 10.627], [7.675, 6.608, 9.994], [6.85, 6.189, 6.74], [1.764, 8.805, 9.567], [0.929, 5.877, 7.963], [10.278, 2.436, 5.936], [3.58, 8.713, 13.422], [7.044, 1.832, 7.292], [6.355, 1.434, 15.522], [3.654, 2.927, 21.226], [6.396, 1.289, 17.544], [2.405, 6.419, 22.812], [6.508, 4.673, 23.236], [10.295, 3.226, 17.568], [3.719, 9.861, 18.997], [1.258, 4.67, 23.238], [2.405, 2.921, 22.812], [5.293, 3.142, 17.542], [8.903, 2.92, 21.226], [7.47, 8.033, 19.567], [7.511, 6.635, 17.204], [10.317, 8.169, 21.708], [7.655, 2.921, 22.813], [10.048, 6.305, 17.484], [3.886, 3.056, 19.009], [1.26, 8.169, 23.232], [5.067, 8.173, 21.708], [6.182, 9.923, 21.422], [4.93, 4.708, 19.612], [6.362, 4.96, 17.143], [3.144, 9.875, 14.473], [1.26, 1.171, 23.235], [8.902, 6.424, 21.226], [8.142, 2.231, 17.236], [10.068, 4.727, 19.633], [8.786, 6.366, 15.578], [3.701, 4.674, 23.184], [8.553, 6.482, 19.083], [0.931, 6.418, 21.422], [1.774, 9.809, 18.721], [6.767, 9.913, 17.794], [4.485, 8.132, 19.517], [8.247, 9.796, 19.141], [1.852, 6.784, 18.481], [0.933, 2.921, 21.422], [3.651, 9.92, 21.224], [4.582, 6.127, 17.39], [10.318, 4.669, 21.709], [1.161, 10.149, 16.196], [2.476, 2.322, 17.539], [0.609, 8.221, 17.687], [9.007, 0.746, 15.248], [8.952, 1.175, 23.184], [2.404, 9.92, 22.809], [9.295, 2.827, 15.604], [4.642, 1.148, 19.386], [3.806, 10.131, 17.011], [10.318, 1.172, 21.708], [6.509, 1.171, 23.238], [7.653, 6.422, 22.811], [8.813, 2.903, 19.08], [3.702, 8.171, 23.183], [3.656, 6.294, 19.17], [3.702, 1.173, 23.177], [10.03, 8.104, 19.437], [8.949, 4.672, 23.181], [5.067, 4.672, 21.709], [7.586, 4.597, 18.82], [8.953, 8.172, 23.184], [8.902, 9.923, 21.227], [0.881, 4.879, 18.085], [6.181, 2.922, 21.424], [3.652, 6.422, 21.226], [6.51, 8.174, 23.235], [10.257, 1.366, 19.556], [0.929, 9.92, 21.422], [7.513, 1.291, 19.4], [5.07, 1.171, 21.706], [7.656, 9.922, 22.813], [6.181, 6.423, 21.421], [7.423, 0.739, 14.159], [9.906, 8.147, 15.807], [2.405, 7.968, 16.28], [10.056, 4.816, 14.669], [4.413, 7.599, 14.352], [3.508, 6.212, 15.753], [5.79, 6.486, 13.959], [0.764, 1.008, 17.914], [7.875, 4.417, 15.899], [4.65, 4.089, 10.902], [2.144, 4.63, 16.305], [9.866, 9.884, 15.786], [5.338, 2.813, 14.421], [1.199, 4.125, 12.505], [4.41, 9.508, 12.307], [0.046, 0.597, 10.057], [9.705, 10.0, 17.628], [5.756, 1.204, 13.188], [8.574, 9.102, 11.966], [2.462, 4.474, 19.228]]}, "run_times": ["melt and quench of 2 cells with the learned potential PET-MAD, 64 runs (164 atoms): 2,060 to 5,225 s each on 4 vCPUs (AMD EPYC, Intel Xeon).", "r²SCAN relaxation, 128 runs (164 atoms): 98 to 963 s each on 16 vCPUs (AMD EPYC, Intel Xeon).", "HSE06 single point, 4 runs (164 atoms): 377 to 1,376 s each on 16 vCPUs (AMD EPYC, Intel Xeon)."]}